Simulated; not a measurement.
{"formula": "Sr2MgGa4Ge3", "space_group": "P-4m2", "property": "relaxed structure and formation energy", "method": {"name": "r²SCAN", "program": "dft", "known_error": "On alloys and other crystals with few anions or none in our tests, it missed measured formation enthalpies by 0.05 eV per atom and volumes by 1.5% on average. Its competing phases and elements may have used any of our builds. Put on one zero, their energies agreed within 0.13 meV per atom in nine of ten, but about one magnetic run in fifty ended in another state."}, "notes": ["A learned potential took the relaxation's first steps, and DFT finished it. No distortion of lower symmetry was looked for, except any that an order of spins or orbitals brings, so the crystal may be unstable against one.", "The hull is built from a list of measured and predicted phases of these elements, in the same method. Most of those were relaxed by a learned potential and then loosely by DFT, which in a few left the potential's cell as it was.", "The states at the Fermi level are averaged over about 0.1 eV.", "A label such as Ga1 counts that element's sites, in the structure's order.", "The formation energy is relative to fcc Sr (ferromagnetic in r²SCAN, unlike the real metal; the moments lower that metal by about 8 meV per Sr atom), hcp Mg, α-Ga and diamond Ge.", "Our list of phases has no other structure of this formula, so none was compared."], "caution": "Some of these results are doubtful; see the notes after them.", "values": {"formation_energy_eV_per_atom": -0.335, "energy_above_hull_meV_per_atom": 139, "cohesive_energy_eV_per_atom": 3.16, "band_gap_eV": 0.0, "states_at_fermi_level_per_eV_per_atom": 0.42, "unenhanced_sommerfeld_coefficient_mJ_per_K2_per_mol_of_atoms": 1.0, "density_g_per_cm3": 5.16, "volume_Å3_per_atom": 22.43, "magnetic_order": "none", "dimensions_of_bonding": 3, "is_polar": false, "nearest_neighbours_Å": {"Ga–Ge": 2.64, "Mg–Ga": 2.74, "Sr–Ga": 3.41}, "neighbours": {"Sr": "8 Ga (4 at 3.41 and 4 at 3.53 Å), 6 Ge (4 at 3.42 and 2 at 3.66 Å) and 2 Mg at 3.66 Å [1 more Ge at 4.15 Å]", "Mg": "4 Ga at 2.74 Å, 4 Ge at 3.15 Å and 4 Sr at 3.66 Å [distorted cuboctahedron]", "Ga1 and Ga2": "4 Ge at 2.64 Å, 4 Ga at 3.15 Å and 4 Sr at 3.53 Å", "Ga3": "3 Ge (1 at 2.65 and 2 at 2.74 Å), 2 Mg at 2.74 Å and 4 Sr at 3.41 Å", "Ge1": "4 Ga at 2.74 Å, 4 Mg at 3.15 Å and 4 Sr at 3.66 Å [distorted cuboctahedron]", "Ge2": "5 Ga (4 at 2.64 and 1 at 2.65 Å) and 4 Sr at 3.42 Å"}, "lowest_mixture_of_other_formulas": [{"formula": "Sr3Ga4Ge6", "space_group": "C2/m", "share_of_atoms": 0.455, "formation_energy_eV_per_atom": -0.468, "structure_is_by_analogy": true}, {"formula": "SrGa4", "space_group": "I4/mmm", "share_of_atoms": 0.275, "formation_energy_eV_per_atom": -0.479, "structure_is_from": "the Materials Project"}, {"formula": "Mg2Ge", "space_group": "Fm-3m", "share_of_atoms": 0.15, "formation_energy_eV_per_atom": -0.351, "structure_is_from": "the Materials Project"}, {"formula": "SrGaGe", "space_group": "P6_3/mmc", "share_of_atoms": 0.12, "formation_energy_eV_per_atom": -0.636, "structure_is_from": "the Materials Project"}], "energy_above_that_mixture_meV_per_atom": 139}, "structure": {"cell": {"a": 4.457, "c": 11.292}, "sites": [["Sr", "2g", 0, 0.5, 0.2571], ["Mg", "1a", 0, 0, 0], ["Ga", "1c", 0.5, 0.5, 0.5], ["Ga", "1d", 0, 0, 0.5], ["Ga", "2g", 0, 0.5, 0.8592], ["Ge", "1b", 0.5, 0.5, 0], ["Ge", "2g", 0, 0.5, 0.6246]], "relaxed_in": "r²SCAN", "before_relaxation": {"source": "a calculated one from the Alexandria database", "space_group": "P-4m2", "cell": {"a": 4.492, "c": 11.431}, "sites": [["Sr", "2g", 0, 0.5, 0.256], ["Mg", "1a", 0, 0, 0], ["Ga", "1c", 0.5, 0.5, 0.5], ["Ga", "1d", 0, 0, 0.5], ["Ga", "2g", 0, 0.5, 0.8606], ["Ge", "1b", 0.5, 0.5, 0], ["Ge", "2g", 0, 0.5, 0.6278]]}}, "notes_on_the_results": {"notes": ["In a separate calculation of its elastic constants at 0 K, a strain lowered the structure's energy, so it came out mechanically unstable. These values are for it undistorted.", "No moments survive from a start with parallel spins."]}, "run_times": {"relaxation_and_ground_state": ["The learned potential PET-MAD, first guess at the structure, which DFT may not use (10 atoms): 14 s on 4 vCPUs (Intel Xeon).", "r²SCAN single point, 4 runs (10 atoms): from 10 s (128 k-points, light settings) to 16 s (128 k-points, spin-polarised, light settings) on 4 vCPUs (AMD EPYC), summing to 54 s.", "r²SCAN relaxation, 2 runs (10 atoms): 13 s (196 k-points, 8 steps) and 22 s (384 k-points, 10 steps) on 16 vCPUs (AMD EPYC).", "r²SCAN single point with band energies (10 atoms, 196 k-points, bands at 121 k-points): 15 s on 16 vCPUs (AMD EPYC).", "Together these used 18 vCPU-minutes."]}}